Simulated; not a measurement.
{"formula": "Mn2Sn", "space_group": "Pnma", "property": "Mössbauer parameters", "of": {"nucleus": "119Sn"}, "method": {"name": "r²SCAN", "program": "dft", "known_error": "In our tests its isomer shifts missed 27 measured ones by 0.12 mm/s on average, and its splittings were typically a quarter off, and too large for tin(II)."}, "notes": ["The parameters are for atoms at rest. Velocities are for the γ ray of 23.87 keV. The splitting has the sign of eQVzz, for the excited level's tabulated quadrupole moment Q of −132 mb (Stone, IAEA, INDC(NDS)-0833, 2021).", "The hyperfine field rests on the calculated magnetic order, leaves out its orbital and dipolar parts, and isn't given as a value. At Sb in Pd₂MnSb it was 15% too large (Phys. Rev. C 13, OSTI 7362589).", "The isomer shift is against CaSnO₃ or SnO₂, from the density at the nucleus by a straight line that is fitted to the measured shifts of 27 sites. How well it ranks similar crystals hasn't been tested.", "Spin–orbit coupling is left out, which can move the gradients at and beside Sn. In our tests it moved some heavy elements' by next to nothing, and Bi's in Bi₂Se₃ by over half.", "The gradients are those of the magnetic state, whose order, uneven filling of the orbitals or slight distortion can give a site a gradient or an asymmetry that the structure's symmetry forbids.", "A range runs over a site's atoms, which the magnetic state makes differ.", "The remaining notes are on the crystal's structure and ground state.", "A non-collinear magnetic order, of which none was calculated, may be lower.", "r²SCAN can give a metal moments that are too large, or that the real one lacks, and can choose the wrong order.", "r²SCAN's large moments on Mn made several metals' volumes over 5% too large in our tests."], "caution": "The crystal's structure or ground state is in some doubt; see the notes after the results.", "values": {"sites": {"Sn": {"isomer_shift_mm_per_s": {"from": 1.65, "to": 1.68}, "quadrupole_splitting_mm_per_s": -0.73, "Vzz_1e21_V_per_m2": 8.77, "asymmetry": 0.01, "contact_hyperfine_field_T": null}}}, "structure": {"cell": {"a": 5.761, "b": 4.146, "c": 8.657}, "sites": [["Mn", "4c", 0.0954, 0.25, 0.2417], ["Mn", "4c", 0.139, 0.25, 0.5712], ["Sn", "4c", 0.1581, 0.25, 0.898]], "relaxed_in": "r²SCAN", "starting_structure": "a calculated one from the Open Quantum Materials Database"}, "ground_state": {"method": "r²SCAN", "program": "dft", "energy_above_hull_meV_per_atom": 47, "magnetic_order": "antiferromagnetic"}, "notes_on_the_results": {"notes": ["At Sn the calculation gives a contact hyperfine field of size 2.0 to 9.7 T.", "By Löwdin's projections, Sn's valence shell holds 1.52 s and 3.44 p electrons, of which the p orbital along the axis of Vzz holds 1.05 electrons, and the two across it 1.19 each on average. These counts move charge from anions to cations, so they compare only between sites with like neighbours, and to about 0.03 electron. In our tests an imbalance of under 0.2 electron followed the gradient poorly. In a few test crystals an s electron was worth about +3.6 mm/s of shift, and a p electron −0.4.", "The remaining notes are on the crystal's structure and ground state.", "In its magnetic order, a distortion shifts atoms by up to 0.03 Å, which is averaged out in the structure that is given."]}, "run_times": {"this_property": ["r²SCAN single point with electric field gradients, 2 runs (24 atoms, spin-polarised): 1.8 min (216 k-points) and 2.9 min (440 k-points) on 16 vCPUs (AMD EPYC).", "r²SCAN single point (24 atoms, 216 k-points, spin-polarised): 2.6 min on 16 vCPUs (AMD EPYC).", "Together these used 1.9 vCPU-hours."]}}